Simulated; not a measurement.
{"formula": "ScMgPd2Ga2", "space_group": "P-3m1", "property": "surface energy and work function", "of": {"face": "(0 0 0 1)", "termination": "half a plane of Mg, with PdGa at 1.46 Å beneath it as cut"}, "method": {"name": "r²SCAN on a slab", "program": "dft", "known_error": "In our r²SCAN tests, work functions were 0.2 eV too low on average and up to 0.7 (37 faces of 16 crystals), and five elements' mean surface energies within 21% of measurement; compounds' are untested."}, "notes": ["The surface stress is rough: in our test on one face of a metal, it went from 0.8 to 1.9 N/m with the mesh and the thickness.", "The cut leaves half of one plane on each side, and a face that ends in a whole plane can have very different values.", "The cut breaks 18.1 Mg–Ga (2.93 Å), 18.1 Mg–Pd (2.91 Å), 12.1 Pd–Ga (2.92 Å) and 6.0 Sc–Mg (3.03 Å) bonds per nm², for the two new faces together.", "The slab is bare and stoichiometric. A learned potential (PET-OMat) chose its cut and starting positions, from which r²SCAN relaxed it, with its middle held. A reconstruction may have been missed, and no other thickness was tried."], "values": {"surface_energy_J_per_m2": 1.08, "work_function_eV": 3.28, "tensile_surface_stress_averaged_over_directions_N_per_m": 0.2, "outer_atoms_move_out_from_slab_middle_A": {"Mg": -0.23}}, "structure": {"cell": {"a": 4.376, "c": 6.055}, "sites": [["Sc", "1a", 0, 0, 0], ["Mg", "1b", 0, 0, 0.5], ["Pd", "2d", "1/3", "2/3", 0.2623], ["Ga", "2d", "1/3", "2/3", 0.7453]], "relaxed_in": "r²SCAN", "starting_structure": "a calculated one from the Alexandria database", "slab": {"atoms": 36, "thickness_A": 18.2, "surface_cell": {"a": 4.38, "b": 7.58, "gamma": 90.0}}}, "ground_state": {"method": "r²SCAN", "program": "dft", "energy_above_hull_meV_per_atom": 48, "magnetic_order": "none"}, "notes_on_the_results": {"notes": ["Another cut of this face gives 1.03 J/m², as the mean of its two sides."]}, "run_times": {"this_property": ["The learned potential PET-OMat, first guess at the structure, which DFT may not use (6 atoms): 11 s on 4 vCPUs (AMD EPYC).", "The learned potential PET-OMat, screening and relaxations of candidate slabs, 3 runs (at most 112 atoms): from 53 s (1 face) to 3.5 min (13 faces) on 16 vCPUs, summing to 5.7 min.", "r²SCAN relaxation in a fixed cell, 7 runs (cell with vacuum): from 35 s (18 atoms, 81 k-points, 5 steps) to 2.6 min (60 atoms, 27 k-points, 5 steps) on 16 vCPUs (Intel Xeon), summing to 11 min.", "r²SCAN single point, 10 runs: from 20 s (18 atoms, 169 k-points, cell with vacuum) to 4.0 min (48 atoms, 63 k-points, cell with vacuum) on 16 vCPUs, summing to 13 min.", "r²SCAN single point, 3 runs (6 atoms): from 26 s (1,859 k-points) to 2.0 min (2,184 k-points) on 4 vCPUs (Intel Xeon), summing to 4.4 min.", "Together these used 8.2 vCPU-hours.", "These runs were for 7 cuts of its faces together."]}}